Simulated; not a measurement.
{"formula": "Rb3Cd2Cl4F3", "space_group": "Imm2", "property": "spin–orbit splittings at the band edges", "method": {"name": "r²SCAN with spin–orbit coupling", "program": "dft", "known_error": "In our tests on 11 semiconductors with no atom heavier than tellurium, r²SCAN's split-off energies were typically 5% under the measured ones (in Carrier and Wei, arXiv:cond-mat/0403409), while its gaps are usually too narrow, and its spin splittings have had only one test against measurement (Sakano et al., arXiv:1205.3005)."}, "notes": ["The bands, and so the gap, were made self-consistent with spin–orbit coupling, with no atom moved.", "Coordinates of k are in the reciprocal axes of the conventional cell.", "The remaining notes are on the crystal's structure and ground state.", "The gap of a halide in r²SCAN+rVV10 is typically 25 to 35% too narrow, by our tests."], "values": {"r²SCAN_gap_without_the_coupling_eV": 3.96, "r²SCAN_gap_with_the_coupling_eV": 3.95, "valence_top_at": "zone-boundary point k = (0.5, 0.5, 0.5)", "conduction_bottom_at": "Γ", "valence_spin_splitting_meV": 2, "conduction_spin_splitting_meV": 0, "conduction_spin_splitting_coefficient_α_eV_Å": "under 0.05"}, "structure": {"cell": {"a": 4.432, "b": 25.374, "c": 5.209}, "sites": [["Rb", "2a", 0, 0, 0], ["Rb", "4d", 0, 0.1807, 0.1089], ["Cd", "4d", 0, 0.4119, 0.1201], ["Cl", "4d", 0, 0.3085, 0.117], ["Cl", "4d", 0, 0.4123, 0.6289], ["F", "2b", 0, 0.5, 0.1503], ["F", "4d", 0, 0.0874, 0.6518]], "relaxed_in": "r²SCAN+rVV10", "starting_structure": "a calculated one from the Alexandria database"}, "ground_state": {"method": "r²SCAN+rVV10", "program": "dft", "energy_above_hull_meV_per_atom": 40, "magnetic_order": "none"}, "notes_on_the_results": {"notes": ["Without the coupling, neither edge is a threefold level that lies clear of the other bands, so no split-off energy is given.", "Spins at the valence edge: the band's two branches lie 1.6 meV apart. The edge is a valley away from the k-points at which time reversal makes them meet, so it has no linear coefficient.", "Spins at the conduction edge: the band's two branches lie within 1 meV of each other. Near Γ they have no splitting that is linear in k, or one with a coefficient under 0.05 eV Å."]}, "run_times": {"this_property": ["r²SCAN single point, 2 runs (12 atoms): 20 s (35 k-points) and 40 s (144 k-points) on 4 vCPUs (Intel Xeon).", "r²SCAN single point with band energies, 2 runs (12 atoms, 35 k-points): 24 s (bands at 18 k-points) and 29 s (bands at 54 k-points) on 4 vCPUs (Intel Xeon).", "r²SCAN+SOC single point with band energies (12 atoms, 35 k-points, with a search for the band edges over many further k-points): 79 s on 16 vCPUs (Intel Xeon).", "Together these used 29 vCPU-minutes."]}}